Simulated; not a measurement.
{"formula": "Cu3GaAl2Se6", "space_group": "C2", "property": "Seebeck coefficient against doping and temperature", "of": {"carriers": "electrons"}, "method": {"name": "Boltzmann equation at a constant relaxation time, on r²SCAN's bands with spin–orbit coupling", "program": "The DFT code and BoltzTraP2 26.3.1", "known_error": "In our only tests with gaps over 1 eV in r²SCAN, on three oxides and TiCoSb, whose gaps reach 2.2 eV, it fell short of all 14 measured coefficients, typically by a third. Our checks add no k-points between the lines that a note describes, so a value can occasionally be off by several times what they show, above all where many bands cross near an edge, as in a supercell."}, "notes": ["Each mass is that of one parabolic band with as many electrons and the same conductivity or Seebeck coefficient.", "The values without an axis are for grains of all orientations side by side. In so low a symmetry the axes are the conductivity's principal ones, which are found anew at each doping and temperature.", "While one sign of carrier conducts, the coefficient depends on how the relaxation time changes with energy, and not on its length. The second set of values has scattering in proportion to the density of states, which in doped crystals missed measurements by more, nearly always falling short, and sometimes had the wrong sign.", "The highest power factor is sought among the dopings of 10¹⁷ to 10²¹ per cm³ that give the coefficient the carriers' own sign, and leave the Fermi level within 0.5 eV of the gap.", "Doping only moves the Fermi level in the static crystal's bands, which is crude at 10²¹ per cm³. Phonon drag and polarons are left out, and whether the crystal can be so doped or so heated isn't calculated.", "The remaining notes are on the crystal's structure and ground state.", "r²SCAN puts Cu's and Ag's filled d levels too high, so such a compound's gap is typically 0.6 to 1.1 eV too narrow, and can close."], "caution": "Some of these results are doubtful; see the notes after them.", "values": {"net_doping_per_cm3": [1e+18, 1e+19, 1e+20, 1e+21], "seebeck_coefficient_microvolt_per_K": {"300 K": [-246, -91, -24, null], "600 K": [-339, -159, -52, null], "900 K": [-398, -212, -85, null]}, "seebeck_coefficient_with_scattering_by_density_of_states_microvolt_per_K": {"300 K": [-197, -52, 7, null], "600 K": [-280, -103, 10, null], "900 K": [-331, -144, -1, null]}, "seebeck_coefficient_by_axis_microvolt_per_K": {"best conducting": {"300 K": [-246, -90, -28, null], "600 K": [-338, -159, -64, null], "900 K": [-404, -219, -104, null]}, "second": {"300 K": [-247, -91, -26, null], "600 K": [-340, -161, -56, null], "900 K": [-399, -212, -87, null]}, "third": {"300 K": [-246, -90, -17, null], "600 K": [-337, -156, -33, null], "900 K": [-391, -203, -57, null]}}, "conductivity_over_relaxation_time_1e18_per_ohm_m_s": {"300 K": [0.18, 1.6, 10, null], "600 K": [0.16, 1.5, 9.6, null], "900 K": [0.14, 1.3, 8.6, null]}, "conductivity_over_relaxation_time_by_axis_1e18_per_ohm_m_s": {"best conducting": {"300 K": [0.19, 1.7, 11, null], "600 K": [0.17, 1.6, 11, null], "900 K": [0.15, 1.4, 9.8, null]}, "second": {"300 K": [0.18, 1.7, 10, null], "600 K": [0.17, 1.6, 10, null], "900 K": [0.15, 1.4, 9.0, null]}, "third": {"300 K": [0.18, 1.6, 9.1, null], "600 K": [0.16, 1.4, 8.2, null], "900 K": [0.13, 1.3, 7.1, null]}}, "undoped_seebeck_coefficient_microvolt_per_K": {"600 K": -692, "900 K": -472}, "undoped_seebeck_coefficient_with_scattering_by_density_of_states_microvolt_per_K": {"600 K": -920, "900 K": -598}, "undoped_seebeck_coefficient_by_axis_microvolt_per_K": {"best conducting": {"600 K": -659, "900 K": -459}, "second": {"600 K": -703, "900 K": -480}, "third": {"600 K": -717, "900 K": -478}}, "undoped_conductivity_over_relaxation_time_1e18_per_ohm_m_s": {"600 K": 9.4e-05, "900 K": 0.0068}, "undoped_conductivity_over_relaxation_time_by_axis_1e18_per_ohm_m_s": {"best conducting": {"600 K": 9.9e-05, "900 K": 0.0071}, "second": {"600 K": 9.5e-05, "900 K": 0.007}, "third": {"600 K": 8.9e-05, "900 K": 0.0064}}, "undoped_carriers_of_each_sign_per_cm3": {"600 K": 500000000000000.0, "900 K": 4.2e+16}, "fermi_level_above_the_conduction_band_bottom_eV": {"300 K": [0.0, 0.1, 0.4, null], "600 K": [-0.07, 0.08, 0.38, null], "900 K": [-0.17, 0.03, 0.34, null]}, "conductivity_mass_in_electron_masses": {"300 K": [0.15, 0.17, 0.28, null], "600 K": [0.17, 0.19, 0.29, null], "900 K": [0.2, 0.21, 0.33, null]}, "seebeck_mass_in_electron_masses": {"300 K": [0.14, 0.15, 0.17, null], "600 K": [0.15, 0.15, 0.19, null], "900 K": [0.16, 0.16, 0.21, null]}, "highest_power_factor_over_relaxation_time_1e10_W_per_m_K2_s": {"300 K": 1.5, "600 K": 3.9, "900 K": 6.8}, "doping_at_that_power_factor_per_cm3": {"300 K": 4e+18, "600 K": 1e+19, "900 K": 3e+19}, "seebeck_coefficient_at_that_power_factor_microvolt_per_K": {"300 K": -137, "600 K": -139, "900 K": -140}, "gap_of_these_bands_eV": 1.1}, "structure": {"cell": {"a": 7.919, "b": 11.061, "c": 12.521, "beta": 108.43}, "sites": [["Cu", "2a", 0, 0, 0], ["Cu", "2b", 0, 0.2517, 0.5], ["Cu", "4c", 0.1665, 0.5008, 0.3336], ["Cu", "4c", 0.1666, 0.75, 0.8328], ["Ga", "4c", 0.1668, 0.2505, 0.8337], ["Al", "2a", 0, 0.5005, 0], ["Al", "2b", 0, 0.7507, 0.5], ["Al", "4c", 0.1669, 1.0006, 0.3334], ["Se", "4c", 0.0822, 0.6245, 0.1665], ["Se", "4c", 0.0814, 0.8758, 0.6656], ["Se", "4c", 0.0834, 0.3765, 0.6662], ["Se", "4c", 0.0845, 0.1244, 0.1669], ["Se", "4c", 0.25, 0.3762, 0.0013], ["Se", "4c", 0.2495, 0.626, 0.5011]], "relaxed_in": "r²SCAN", "starting_structure": "a guess, made by putting other elements into another crystal's structure, and relaxing or resizing it with learned potentials"}, "ground_state": {"method": "r²SCAN", "program": "dft", "energy_above_hull_meV_per_atom": 1, "magnetic_order": "none"}, "notes_on_the_results": {"notes": ["The bands have a gap of 1.10 eV, against a gap of 1.12 eV without spin–orbit coupling.", "Within 0.3 eV of their bottom, the conduction bands have minima at Γ (one valley).", "The sums count the calculated bands' states within 1.2 eV of the band edges, with BoltzTraP2's limit on the Fermi function's argument (fd._FD_XMAX) set to 60. For the second set, our script finds the mean squared velocity at each energy in bins of 0.005 meV, on up to eight randomly shifted k-meshes.", "BoltzTraP2 interpolated the bands from 1,823 k-points that symmetry leaves distinct, and misses further points near the edges by about 1 meV. The crystal's lattice planes lie up to 11.9 Å apart, so each k-point near a band edge was put on a line of 16 across the zone, at right angles to those planes. As a check, the sums were repeated with lines of half as many, and with a Fourier series that is smoother from one line to the next, each time with other random shifts. That changes the given tables of Seebeck coefficients and conductivities by 1% or less, with a coefficient's size taken as at least 86 μV/K and at most 500.", "The undoped values hang on the gap, and the coefficient above all on the assumption that electrons and holes have the same relaxation time. At 600 and 900 K they hold only for a perfect crystal, since a real one's defects can outnumber so few carriers. At 300 K so few carriers cross the gap that they aren't given.", "A null Seebeck coefficient at one doping is where the Fermi level would lie over 0.5 eV beyond the gap, which wasn't calculated."]}, "run_times": {"this_property": ["r²SCAN+SOC single point with band energies, 4 runs (24 atoms, 24 k-points): from 79 s (bands at 18 k-points) to 7.4 min (bands at 99 k-points) on 16 vCPUs (Intel Xeon), summing to 17 min.", "r²SCAN+SOC single point with band energies, 14 runs (24 atoms, 24 k-points): from 5.3 min (bands at 115 k-points) to 24 min (bands at 116 k-points) on 16 vCPUs (Intel Xeon), summing to 3.0 h.", "BoltzTraP2, band interpolation and Boltzmann transport, 3 runs (24 atoms, 34 bands): from 60 s to 80 s (both of those: 1,823 irreducible k-points) on 4 vCPUs (AMD EPYC), summing to 3.4 min.", "BoltzTraP2, band interpolation and search for valleys (24 atoms, 34 bands, 213 irreducible k-points): 10 s on 4 vCPUs (AMD EPYC).", "Together these used 52 vCPU-hours."]}}